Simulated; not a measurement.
{"material": "amorphous Hf₇₁Ti₂₉ oxide", "family": "amorphous high-κ oxides", "design": {"base": "Hf", "second": "Ti", "second_percent": 29, "third": null, "third_percent": 0, "fourth": null, "fourth_percent": 0, "nitrogen": 0}, "nominal_atomic_percent": {"Hf": 23.67, "O": 66.67, "Ti": 9.67}, "method": "The learned potential PET-MAD-S 1.6 cooled 6 melts of about 102 atoms (starting temperature 4100 to 4400 K) at 90 to 97 K/ps, with its pressure corrected to DFT's, to 45% of their starting temperature, and then to 300 K in a few ps. r²SCAN+rVV10 then relaxed each glass's atoms and volume at 0 K. Springs kept the hot anions from pairing. So fast a quench leaves more disorder than a real glass has, and the composition may really crystallise or unmix. VASP then calculated the cells in r²SCAN+rVV10 at one k-point, without spin. A cell counts as relaxed if no force is over 0.15 eV/Å. A learned potential proposes how the ions follow a strain or a field, and directions in which it slides are pinned. That can leave one cell's modulus a fifth too high. The moduli are Voigt's averages, an upper bound. Neighbours are counted within 1.32 times the cation's usual distance to its three nearest anions, and their means are over the cations. The mean bond length averages each kind of bond's median. The formation energy is from the elements' crystals and molecules, whose runs had their own cutoff and k-meshes, with no correction. The electrons' responses are plain r²SCAN's. The spectrum is of independent electrons on a finer mesh, with the empty bands raised by HSE06's shift. Tauc's line is fitted where α is 30,000 to 200,000 per cm, and no gap is given where it ends well below the cells' lowest transitions. The index is at 633 nm, from ε∞ in a finite field, with that spectrum's dispersion.", "check_against_measurements": {"summary": "Against measurements on dense films and bulk glasses of oxides and oxynitrides, this method's mean error, and its root-mean-square error in a change, were: density 1% low and 5% (45 cases); Young's modulus 18% low and 21% (29 cases); index 1% high and 3% (34 cases); dielectric constant κ 3% low and 37% (76 cases); Tauc gap 13% low and 23% (31 cases, and 1 with no value). Over amorphous materials of all sorts, they were 1% high and 2% for 50 bond lengths, and 1% high and 13% for 53 coordination numbers. No formation energy or thermal conductivity was compared.", "properties": {"density": {"bar": "met", "least_change_taken_as_resolved": "12%"}, "Young's modulus": {"bar": "missed, with an error in a change of 21% (23% among films), against a bar of 11% and 64% for predicting no change", "least_change_taken_as_resolved": "26%"}, "refractive index": {"bar": "missed, with an error in a change of 4.1% among films, against a bar of 3.5% and 19% for predicting no change", "least_change_taken_as_resolved": "7%"}, "dielectric constant κ": {"bar": "missed, with an error in a change of 37% (45% among films), against a bar of 15% and 90% for predicting no change", "least_change_taken_as_resolved": "57%"}, "Tauc gap": {"bar": "missed, with an error in a change of 23%, against a bar of 9% and 39% for predicting no change", "least_change_taken_as_resolved": "26%"}, "mean bond length": {"bar": "missed, with an error in a change of 2.7% among films, against a bar of 2% and 22% for predicting no change", "least_change_taken_as_resolved": "4%"}, "mean coordination number": {"bar": "missed, with an error in a change of 13% (15% among films), against a bar of 10% and 69% for predicting no change", "least_change_taken_as_resolved": "17%"}}}, "density_g_per_cm3": {"mean": 7.995, "standard_error": 0.085, "cells": 6}, "youngs_modulus_gpa": {"mean": 139.374, "standard_error": 6.017, "cells": 6}, "refractive_index": {"mean": 2.182, "standard_error": 0.018, "cells": 4}, "static_dielectric_constant": {"mean": 21.422, "standard_error": 0.735, "cells": 4}, "tauc_gap_ev": {"mean": 4.299, "standard_error": 0.063, "cells": 4}, "mean_coordination": {"mean": 6.232, "standard_error": 0.043, "cells": 6}, "mean_bond_length_angstrom": {"mean": 2.062, "standard_error": 0.003, "cells": 6}, "formation_energy_ev_per_atom": {"mean": -3.609, "standard_error": 0.006, "cells": 6}, "reuss_lower_bound_on_youngs_modulus_gpa": 120.945, "neighbours": {"Hf": {"O": {"number": 6.569, "median_distance_angstrom": 2.106}}, "O": {"Hf": {"number": 2.33, "median_distance_angstrom": 2.106}, "Ti": {"number": 0.786, "median_distance_angstrom": 1.931}}, "Ti": {"O": {"number": 5.407, "median_distance_angstrom": 1.931}}}, "spectrum": {"note": "Near and below the gap it includes the defect states that so fast a quench leaves.", "photon_energy_ev": [3.3, 3.8, 4.3, 4.8, 5.3, 5.8, 6.3, 6.8, 7.3], "epsilon_2": [0.0, 0.0, 0.044, 0.382, 1.365, 2.433, 3.098, 3.554, 4.354]}, "notes_on_the_results": {"remarks": ["HSE06's highest filled and lowest empty levels at Γ, which may be a defect's, lie 4.44, 4.00, 4.05, 4.20 eV apart in the cells. It puts the six levels on each side of the gap 1.22 eV further apart, on average, than r²SCAN does.", "Tauc's line is fitted to the cells' mean r²SCAN spectrum of independent electrons, raised by that much, where α is 30,000 to 200,000 cm⁻¹. α first reaches 10,000 cm⁻¹ at 4.55 eV and 100,000 cm⁻¹ at 5.15 eV.", "The cells' own indices are 2.168, 2.232, 2.152, 2.174, and those cells' mean density is 8.044 g/cm³."]}, "run_times": ["melt and quench on the learned potential PET-MAD-S 1.6 (with VASP's single points, to correct its pressure), 6 runs (99 to 102 atoms): 4,263 to 7,951 s each on 4 vCPUs (AMD EPYC, Intel Xeon).", "r²SCAN+rVV10 relaxation in VASP, 6 runs (99 to 102 atoms): 365 to 3,371 s each on 16 vCPUs (AMD EPYC, Intel Xeon).", "r²SCAN response to a field in VASP, 4 runs (99 to 102 atoms): 897 to 2,485 s each on 16 vCPUs (AMD EPYC, Intel Xeon).", "r²SCAN+rVV10 force constants in VASP, 4 runs (99 to 102 atoms): 770 to 1,107 s each on 16 vCPUs (AMD EPYC).", "r²SCAN+rVV10 elastic constants in VASP, 6 runs (99 to 102 atoms): 1,249 to 4,727 s each on 16 vCPUs (AMD EPYC, Intel Xeon).", "HSE06 levels in VASP, 4 runs (99 to 102 atoms): 245 to 308 s each on 16 vCPUs (AMD EPYC).", "r²SCAN optical spectrum in VASP, 4 runs (99 to 102 atoms): 593 to 1,023 s each on 16 vCPUs (AMD EPYC, Intel Xeon)."]}